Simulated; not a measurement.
{"fragment": "CH3NCCH", "formula": "C3H4N", "face": "RuAl(100)", "about": "Part of a network of reactions for the thermal atomic layer deposition of RuAl on itself. The slab was cut from the crystal at rev-vdW-DF2's lattice (a = 2.993 Å), and is 8.8 Å thick, with its lowest 57% of atoms held and Al outermost. In rev-vdW-DF2 it had the lowest surface energy of 8 endings of 5 low-index faces that aren't polar, each in its smallest cell, at chemical potentials midway between those of the film's equilibria with its two neighbouring solids. In rev-vdW-DF2's tests of this slab with Cl, CO and an adatom, a finer k-mesh than the energies' moved an energy of adsorption by up to 0.02 eV (0.9%), a wider cell (where the site was the same) by 0.02 eV (0.9%), and more held layers by 0.02 eV (1.2%), where the percentages are of those energies' mean size.", "method": "Plane-wave PAW DFT. rev-vdW-DF2 made the structures and vibrations, from starts that learned potentials proposed, and r²SCAN+rVV10, optB88-vdW and RPBE are single points on those structures. optB88-vdW is close kin to rev-vdW-DF2, so their agreement shows little, and RPBE has no dispersion, so it binds large fragments too weakly. A star marks what is adsorbed. Each fragment is alone in its cell on a clean face, where a film that grows is crowded and rough. Energies are electronic, with no zero-point energy unless they say so. The slab is Al48Ru36, with its lowest 48 atoms held, in a cell of 1.07 nm² by 25 Å, with a dipole correction. Its k-mesh is 2×2 shifted for structures and 3×3 for energies, which are extrapolated from a Gaussian smearing of 0.2 eV. Each energy had a search for lower electronic states. rev-vdW-DF2's also tested for a magnet, and the other methods have spin only where it found one. Free molecules and solids were relaxed in rev-vdW-DF2 too, in cells and meshes of their own, and each method has one cutoff for them and the slab. Atoms count as bonded within 1.22 times the sum of their covalent radii plus 0.1 Å, and hollows of different stacking aren't told apart. Wavenumbers are with the slab held still, so by the reduced mass the stretch of a bond to one of its atoms is too low, by up to about half where that atom is much the lighter.", "search": "The learned potential PET-MAD relaxed 112 starts, which were made by docking it at random sites. It then tried 64 changes to the lowest. Another learned potential relaxed 144 more starts. DFT relaxed 3 of the proposed structures.", "known_errors": ["Against 9 binding energies of H, O and small molecules on Ru, Rh and Ir, derived from measurements, the mean absolute error was 0.33 eV (29% of the mean size) in rev-vdW-DF2, 0.49 (43%) in r²SCAN+rVV10, 0.33 (29%) in optB88-vdW and 0.29 (25%) in RPBE. In rev-vdW-DF2, all of them were too strong. RPBE's error is mostly that of NH₃ and two alkanes, which it binds too weakly or not at all. In rev-vdW-DF2, 7 differences between them of over 0.2 eV (0.61 on average) were 25% off, and 100% had the right sign. So rev-vdW-DF2 missed our pass mark (0.2 eV and 25%, with differences under 50% off and 85% right in sign). Trends between faces are barely tested. No measured case had a halogen, a precursor or a large ligand, or was on Mo or a compound.", "A random 75 early fragments were searched again, about three times as hard and from another seed. In rev-vdW-DF2 that found a state over 0.1 eV lower (3% of a mean formation energy) in 6 of them, by at most 0.8 eV. The larger ones among them had had about 50 to 65 starts on PET-MAD, where later ones have 112."], "formation_energy_eV": {"reaction": "3 CH4(g) + NH3(g) → CH3NCCH* + 5.5 H2(g)", "rev-vdW-DF2": 3.43, "r²SCAN+rVV10": 3.98, "optB88-vdW": 3.35, "RPBE": 4.64, "range": "1.29 eV, 34% of their mean size (0.63 eV without RPBE)", "signs": "agree"}, "in_rev-vdW-DF2": {"bonded": "C to 2 Al; C to 4 Al and 1 Ru; N to 2 Al", "bonds_to_the_slab_Å": {"C1–Al(s)": [2.1, 2.1], "C3–Ru(s)": [2.15], "C3–Al(s)": [2.28, 2.28, 2.36, 2.36], "N4–Al(s)": [2.07, 2.07]}, "own_bonds_Å": {"C1–H2": 1.1, "C1–C3": 1.4, "C3–N4": 1.4, "N4–C5": 1.47, "C5–H6": 1.1, "C5–H7": 1.1, "C5–H8": 1.1}, "bader_charge_e": -2.31, "bader_charges_e": {"C1": -0.95, "H2": -0.0, "C3": -0.25, "N4": -1.44, "C5": 0.32, "H6": 0.01, "H7": 0.01, "H8": 0.01}, "work_function_eV": {"clean": 3.36, "with_it": 3.29}, "d_band_centre_of_the_bonded_atoms_when_clean_eV": -1.24, "largest_move_of_a_slab_atom_Å": 0.21, "wavenumbers_cm-1": "101 160 192 249 281 305 315 454 592 633 827 848 1041 1092 1120 1125 1301 1389 1432 1441 2916 2968 2976 2997", "poses_and_their_eV_above_it_on_the_structures_mesh": [["C to 2 Al; C to 4 Al and 1 Ru; N to 2 Al", 0.0], ["C to 2 Al; C to 4 Al and 1 Ru; N to 1 Al", 0.07], ["C to 1 Al; N to 1 Al", 0.39]], "structure_Å": "C1 0.00 0.00 1.63; H2 0.01 0.01 2.74; C3 -0.68 -1.02 0.96; N4 -1.40 -2.09 1.52; C5 -1.48 -2.22 2.97; H6 -1.96 -1.34 3.43; H7 -0.48 -2.34 3.42; H8 -2.08 -3.12 3.20; Al(s) 1.39 -0.50 0.15; Al(s) -1.00 1.09 0.15; Ru(s) -0.70 -1.05 -1.20; Al(s) -2.80 -1.60 0.08; Al(s) -0.40 -3.20 0.08"}, "run_times": ["a search for a fragment's poses with the learned potential PET-MAD (92 atoms): 615 s on 16 vCPUs (Intel Xeon).", "relaxations with a learned potential, and not DFT (92 atoms): 25 s on one shared H100.", "rev-vdW-DF2 relaxation of a slab, 4 runs (84 to 92 atoms): 28 to 166 s each on 16 vCPUs (AMD EPYC, Intel Xeon).", "rev-vdW-DF2 single point on a slab, with a search for lower electronic states, 4 runs (84 to 92 atoms): 19 to 322 s each on 16 vCPUs (AMD EPYC, Intel Xeon).", "r²SCAN+rVV10 single point on a slab, with a search for lower electronic states, 2 runs (84 to 92 atoms): 89 to 104 s each on 16 vCPUs (AMD EPYC).", "optB88-vdW single point on a slab, with a search for lower electronic states, 2 runs (84 to 92 atoms): 42 s each on 16 vCPUs (AMD EPYC).", "RPBE single point on a slab, with a search for lower electronic states, 2 runs (84 to 92 atoms): 21 to 28 s each on 16 vCPUs (AMD EPYC).", "rev-vdW-DF2 force constants of an adsorbate by finite differences in the DFT code, 2 runs (92 atoms): 337 to 448 s each on 16 vCPUs (AMD EPYC, Intel Xeon)."]}